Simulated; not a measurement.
{"formula": "SrPdAs", "space_group": "P6_3/mmc", "property": "surface energy and work function", "of": {"face": "(1 0 -1 2)", "termination": "PdAs, with 2 Sr at 0.48 Å beneath it as cut"}, "method": {"name": "r²SCAN on a slab", "program": "dft", "known_error": "In our r²SCAN tests, work functions were 0.2 eV too low on average and up to 0.7 (37 faces of 16 crystals), and five elements' mean surface energies within 21% of measurement; compounds' are untested."}, "notes": ["The surface stress is rough: in our test on one face of a metal, it went from 0.8 to 1.9 N/m with the mesh and the thickness.", "The cut breaks 12.0 Sr–As (3.34 Å), 12.0 Sr–Pd (3.34 Å) and 4.0 Pd–As (2.47 Å) bonds per nm², for the two new faces together.", "The slab is bare and stoichiometric. A learned potential (PET-OMat) chose its cut and starting positions, from which r²SCAN relaxed it. A reconstruction may have been missed, and no other thickness was tried."], "values": {"surface_energy_J_per_m2": 0.81, "work_function_eV": 3.81, "tensile_surface_stress_averaged_over_directions_N_per_m": 0.4, "outer_atoms_move_out_from_slab_middle_A": {"Pd": -0.08, "As": -0.14}}, "structure": {"cell": {"a": 4.284, "c": 8.954}, "sites": [["Sr", "2a", 0, 0, 0], ["Pd", "2c", "1/3", "2/3", 0.25], ["As", "2d", "1/3", "2/3", 0.75]], "relaxed_in": "r²SCAN", "starting_structure": "a calculated one from the Materials Project", "slab": {"atoms": 30, "thickness_A": 14.3, "surface_cell": {"a": 4.28, "b": 11.63, "gamma": 90.0}}}, "ground_state": {"method": "r²SCAN", "program": "dft", "energy_above_hull_meV_per_atom": 0, "magnetic_order": "none"}, "run_times": {"this_property": ["The learned potential PET-OMat, first guess at the structure, which DFT may not use (6 atoms): 12 s on 4 vCPUs (Intel Xeon).", "The learned potential PET-OMat, screening and relaxations of candidate slabs, 3 runs (at most 112 atoms): from 17 s (1 face) to 3.0 min (13 faces) on 16 vCPUs, summing to 4.0 min.", "r²SCAN relaxation in a fixed cell, 4 runs (cell with vacuum): from 33 s to 84 s (both of those: 24 atoms, 45 k-points, 5 steps) on 16 vCPUs, summing to 3.4 min.", "r²SCAN single point, 4 runs (cell with vacuum): from 41 s to 59 s (both of those: 24 atoms, 91 k-points) on 16 vCPUs, summing to 3.3 min.", "r²SCAN single point, 3 runs: from 68 s (6 atoms, 1,638 k-points) to 2.0 min (6 atoms, 1,495 k-points) on 4 vCPUs, summing to 4.6 min.", "Together these used 3.2 vCPU-hours.", "These runs were for 4 cuts of its faces together."]}}